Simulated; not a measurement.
{"formula": "TaMnIrAl", "space_group": "F-43m", "property": "lattice thermal conductivity", "of": {"temperature_K": 600}, "method": {"name": "the phonons' Boltzmann equation with three-phonon, four-phonon and isotope scattering, and wave-like tunnelling between branches, on forces from r²SCAN", "program": "The DFT code, phono3py 4.13 and FourPhonon 1.3, with our own scripts for the force constants", "known_error": "In our test of r²SCAN near 300 K on 44 crystals that are bonded in three dimensions, it lay typically 13% above single crystals' measured values and 50% above polycrystals', and one in ten was off by a factor of 2."}, "notes": ["The conductivity is a mean over directions, for the perfect lattice as it is at 0 K, whether or not that survives to this temperature.", "The force constants were fitted to the forces in 84 randomly displaced supercells, with Born charges found by perturbation theory with r²SCAN.", "The strongest bonds set the cubic forces' share, which says little of a loosely held atom.", "The carriers' medians are weighted by the heat that each mode carries, and that of the free path needn't be the product of the other two. These medians follow whichever modes still carry the heat, so more scattering can raise them.", "Branches are counted from the lowest at each wavevector.", "The phonons' mesh has 3,375 wavevectors, and a listed mode's share of the heat is that of all its equivalent wavevectors together. The modes nearest Γ also stand for the longer waves that the mesh misses, so their shares, and those of the lowest frequencies, depend on the mesh.", "Tunnelling between branches is in the conductivity, and is left out of the shares of the heat and of the medians.", "The grains' walls are taken to scatter every phonon.", "The crystal is taken as perfectly ordered, and any mixing of its elements on one kind of site, as in a solid solution, would usually lower the conductivity, and greatly if their masses differ widely.", "Wavevectors q are in the reciprocal axes of the conventional cell.", "The values leave out spin–orbit coupling.", "The remaining notes are on the crystal's structure and ground state.", "In an intermetallic compound, boride, carbide or silicide of a transition metal, the gap in r²SCAN can be too wide as well as too narrow."], "structure": {"cell": {"a": 6.078}, "sites": [["Ta", "4a", 0, 0, 0], ["Mn", "4c", 0.25, 0.25, 0.25], ["Ir", "4d", 0.75, 0.75, 0.75], ["Al", "4b", 0.5, 0.5, 0.5]], "relaxed_in": "r²SCAN", "starting_structure": "a calculated one from the Open Quantum Materials Database"}, "values": {"conductivity_W_per_m_K": 13, "isotopically_pure_conductivity_W_per_m_K": 13, "conductivity_in_100_nm_grains_W_per_m_K": 8.4, "frequency_below_which_heat_is_carried_in_100_nm_grains_cm-1": {"50%": 99, "90%": 171}, "percent_of_heat_by_the_lowest_three_branches_in_100_nm_grains": 88, "lattice_thermal_diffusivity_mm2_per_s": 4.6, "isochoric_heat_capacity_MJ_per_m3_K": 2.88, "heat_carriers": {"median_free_path_nm": 52, "median_speed_km_per_s": 2.9, "median_lifetime_ps": 16, "percent_of_heat_capacity_that_carries_half_the_heat": 1.8}, "frequency_below_which_heat_is_carried_cm-1": {"50%": 87, "90%": 141}, "percent_of_heat_by_frequency_cm-1": {"0 to 40": 14, "40 to 60": 13, "60 to 80": 17, "80 to 100": 20, "100 to 120": 17, "120 to 140": 8, "140 to 160": 3, "160 to 180": 2, "180 to 200": 2, "over 200": 4}, "percent_of_heat_by_branch": {"1": 26, "2": 29, "3": 37, "4": 1, "5": 0, "6": 2, "7 to 12": 4}, "modes_that_carry_the_most_heat": [{"branch": 3, "at": "q = (1/15, 1/15, 1/15)", "equivalent_wavevectors": 8, "frequency_cm-1": 36, "speed_km_per_s": 5.6, "lifetime_ps": 60, "percent_of_heat": 4.6}, {"branch": 3, "at": "q = (1/5, 1/15, 1/15)", "equivalent_wavevectors": 24, "frequency_cm-1": 67, "speed_km_per_s": 5.2, "lifetime_ps": 26, "percent_of_heat": 3.7}, {"branch": 3, "at": "q = (2/15, 0, 0)", "equivalent_wavevectors": 6, "frequency_cm-1": 41, "speed_km_per_s": 5.4, "lifetime_ps": 55, "percent_of_heat": 2.8}, {"branch": 3, "at": "q = (1/3, 1/5, 1/15)", "equivalent_wavevectors": 48, "frequency_cm-1": 111, "speed_km_per_s": 3.9, "lifetime_ps": 17, "percent_of_heat": 2.4}, {"branch": 3, "at": "q = (4/15, 2/15, 2/15)", "equivalent_wavevectors": 24, "frequency_cm-1": 96, "speed_km_per_s": 4.6, "lifetime_ps": 22, "percent_of_heat": 2.1}, {"branch": 3, "at": "q = (1/3, 1/15, 1/15)", "equivalent_wavevectors": 24, "frequency_cm-1": 99, "speed_km_per_s": 4.3, "lifetime_ps": 23, "percent_of_heat": 2.0}, {"branch": 3, "at": "q = (2/15, 2/15, 0)", "equivalent_wavevectors": 12, "frequency_cm-1": 58, "speed_km_per_s": 5.3, "lifetime_ps": 24, "percent_of_heat": 2.0}, {"branch": 1, "at": "q = (1/5, 1/15, 1/15)", "equivalent_wavevectors": 24, "frequency_cm-1": 39, "speed_km_per_s": 3.1, "lifetime_ps": 34, "percent_of_heat": 1.7}], "heat_capacity_weighted_anharmonic_linewidth_percent_of_frequency": 0.69, "cubic_forces_at_classical_thermal_displacements_percent_of_harmonic": 14, "four_phonon_percent_of_heat_carrying_phonons_scattering": 6, "tunnelling_percent_of_conductivity": 1}, "ground_state": {"method": "r²SCAN", "program": "dft", "energy_above_hull_meV_per_atom": 0, "magnetic_order": "none"}, "notes_on_the_results": {"notes": ["The conductivity would be 7% higher without four-phonon scattering, and 1% lower in the relaxation-time approximation.", "Our own correction for the longest sound waves, which phono3py's mesh samples poorly, gives 7% of the conductivity.", "By the fitted force constants, the lowest optical mode at Γ is 175 cm⁻¹, with 57% of its kinetic energy on Ta and 40% on Ir; and the lowest mode of the waves that double the cell, at L, is 106 cm⁻¹, moving the atoms mostly across the wavevector, with 50% of its kinetic energy on Ir and 48% on Ta. A mode can be low because its atoms are heavy, so these shares needn't show which atom is held most loosely.", "A separate calculation of its harmonic spectrum, by frozen waves, found no imaginary mode at its own wavevectors."]}, "run_times": {"this_property": ["Drawing of randomly displaced supercells: 1 s on 4 vCPUs (Intel Xeon).", "r²SCAN single point, 80 runs: from 11 s (24 atoms, 48 k-points) to 48 s (32 atoms, 90 k-points) on 16 vCPUs, summing to 26 min.", "r²SCAN single point, 8 runs (16 atoms): from 24 s to 29 s (both of those: 72 k-points) on 4 vCPUs (AMD EPYC), summing to 3.4 min.", "r²SCAN DFPT permittivity and Born charges with their ground state (4 atoms, 9×9×9 k-mesh, further k-points of its own for the field's response): 19 s on 4 vCPUs (AMD EPYC).", "phono3py and FourPhonon, phonon Boltzmann transport with three-phonon scattering and randomly sampled four-phonon processes, after a fit of force constants to given forces (4 atoms, 3,375 three-phonon q-points): 98 s on 16 vCPUs (AMD EPYC).", "Together these used 7.6 vCPU-hours."]}}